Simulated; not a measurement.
{"formula": "Au2AgAl", "space_group": "P4/mmm", "property": "Bader charges", "method": {"name": "r²SCAN, with Bader's analysis of the density", "program": "our DFT code", "known_error": "In our tests on over 100 crystals, our DFT code's and VASP's mean charges of an element differed by 0.01 e in the median, and by about 0.3 e at most, in perchlorates, where our DFT code's match a calculation with all the electrons."}, "notes": ["A Bader charge is not an oxidation state: in a salt it's usually smaller, and in an alloy it also counts how the atoms share the space.", "Our own script averages the atoms' charges, and gives any maximum of the density on a bond between two like atoms of a non-metal or metalloid to those atoms.", "Electrons between the atoms, as in an electride, count as an atom's unless the density has a maximum there.", "The values leave out spin–orbit coupling."], "caution": "The crystal's structure or ground state is in some doubt; see the notes after the results.", "values": {"mean_charges_e": {"Au": -1.1, "Ag": 0.18, "Al": 2.02}, "mean_basin_volumes_Å3": {"Au": 22.1, "Ag": 16.5, "Al": 5.9}}, "structure": {"cell": {"a": 3.107, "c": 6.908}, "sites": [["Au", "2g", 0, 0, 0.2786], ["Ag", "1c", 0.5, 0.5, 0], ["Al", "1d", 0.5, 0.5, 0.5]], "relaxed_in": "r²SCAN", "starting_structure": "a calculated one from the Alexandria database"}, "ground_state": {"method": "r²SCAN", "program": "our DFT code", "energy_above_hull_meV_per_atom": 13, "magnetic_order": "none"}, "notes_on_the_results": {"notes": ["The remaining notes are on the crystal's structure and ground state.", "Learned potentials relaxed some other structures of this formula and put them higher, and DFT didn't calculate them, so one may still be lower."]}, "run_times": {"this_property": ["Our DFT code, r²SCAN single point with Bader charges (4 atoms, 3,150 k-points): 18 s on 4 vCPUs (AMD EPYC)."]}}